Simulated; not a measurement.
{"material": "Cd(0001) on SnO₂-ended BaSnO₃(001) (cubic perovskite structure)", "family": "metal films on oxides and halides", "design": {"metal": "Cd(0001)", "substrate": "BaSnO3(001):SnO2"}, "interface": "Cd(0001) on SnO₂-ended BaSnO₃(001) (cubic perovskite structure)", "metal_structure": "hcp", "model": "A clean film on a clean face, at 0 K. It is strained to a common cell with at least six of its atoms to a layer, and never to a smaller one or a multiple of that, even where the two lattices match, so it usually meets the face at many different sites. The work of adhesion is the work to part them, or twice the metal's surface energy if that is less. The contact angle follows from it by the Young–Dupré equation.", "method": "r²SCAN+rVV10 with PAW at 450 eV, in the DFT code. The learned potential PET-MAD searched for the face's reconstruction and the film's placing, and DFT relaxed the lowest that it found, with the ceramic's lower half held and the film's outer layers rigid. There is no dipole correction. Each material's crystal and surface energy, and an insulator's band edges, were calculated once beforehand, and aren't among this design's timed runs.", "check_against_measurements": {"summary": "The work of adhesion was compared with published wetting, mostly read at second hand (Harding 1970, Ogino 1973, Li 1992, Gladkikh 2015, and others). Nearly all is of liquid drops, whose works were divided by 0.78, the median ratio of the liquids' measured tensions to the calculated surface energies. On 46 pairs, changes were 0.73 J/m² off, against 0.84 for predicting none, but changes of substrate alone were no better than predicting none, and Fe, Co and Ni on silica came out about 1 J/m² too low. So the least change is supported only for a change of metal. A single contact angle, fitted to all pairs, does better, at 0.60. Pairs that reacted in the laboratory were left out, though some are allowed here, such as Ti on MgO. The angle was not scored, and the height and the barrier are unchecked. Three pairs that were found later, on Y₂O₃ and BaTiO₃, were missed by 0.4 to 0.6 J/m², and leave those figures nearly as they are. Only 16 of the listed crystals were compared, so the rest are unchecked, as are films of Sb, Bi and compounds.", "properties": {"work of adhesion": {"bar": "missed, with an error in a change of 0.73 J/m² where at most 0.45 was allowed, and 73% of signs right where 80% were needed", "least_change_taken_as_resolved": "0.8 J/m²"}}, "failed": {"a work of adhesion's change between two substrates": "an error in a change of 0.68 J/m², against a bar of 0.45 and 0.60 for predicting no change"}}, "warnings": ["A barrier below about 1 eV may be no barrier at all, since r²SCAN's Fermi level stops near its own conduction edge, which lies up to 0.8 eV below HSE06's."], "caution": "Some of these results are doubtful; see the notes after them.", "work_of_adhesion_J_per_m2": 0.92, "work_to_part_J_per_m2": 0.96, "work_to_part_before_sides_relax_J_per_m2": 1.3, "work_to_part_by_PET_MAD_J_per_m2": 0.73, "given_back_as_sides_relax_J_per_m2": {"film": 0.24, "ceramic": 0.1}, "contact_angle_degrees": 0, "metal_surface_energy_J_per_m2": 0.46, "ceramic_surface_energy_mean_of_both_faces_J_per_m2": 1.4, "first_layer_above_highest_ceramic_atom_angstrom": 2.45, "first_layer_to_nearest_ceramic_atom": {"Cd–Ba": {"least_angstrom": 3.73, "mean_angstrom": 4.99, "film_atoms": 16, "film_atoms_near_the_least": 2, "near_means_within_angstrom": 0.35}, "Cd–O": {"least_angstrom": 2.39, "mean_angstrom": 2.93, "film_atoms": 16, "film_atoms_near_the_least": 6, "near_means_within_angstrom": 0.35}, "Cd–Sn": {"least_angstrom": 3.13, "mean_angstrom": 3.24, "film_atoms": 16, "film_atoms_near_the_least": 16, "near_means_within_angstrom": 0.35}}, "in_the_top_angstrom_of_a_cell_of_the_bare_face": "2 O and 1 Sn", "area_angstrom2": 118.7, "film_principal_strains": [-0.009, -0.0191], "angle_as_laid_between_film_shortest_in_plane_bond_and_face_shortest_repeat_degrees": 15.3, "k_mesh": [5, 2, 1], "electron_barrier_with_HSE06_edges_eV": -0.12, "ceramic_HSE06_gap_on_its_mesh_eV": 2.64, "barrier_range_over_the_middle_atoms_eV": 0.94, "barrier_definition": "The bulk's HSE06 conduction edge, lined up on the electrostatic potential at the slab's middle atoms, less the slab's r²SCAN+rVV10 Fermi level. The range is the span of those atoms' line-ups. That span is between single sites of a thin, relaxed slab, and isn't the mean's error. In 173 test designs the innermost atoms alone moved the mean by at most about 0.25 eV.", "bulk_HSE06_and_r2SCAN_edges_seconds_on_16_CPUs": 5, "structure_relaxed_by_PET_MAD": {"cell_angstrom": [[4.118, 4.118, 0.0], [-12.355, 16.473, 0.0], [0.0, 0.0, 28.822]], "elements": ["Ba", "Ba", "Ba", "Ba", "Ba", "Ba", "Ba", "O", "O", "O", "O", "O", "O", "O", "Sn", "Sn", "Sn", "Sn", "Sn", "Sn", "Sn", "O", "O", "O", "O", "O", "O", "O", "O", "O", "O", "O", "O", "O", "O", "Ba", "Ba", "Ba", "Ba", "Ba", "Ba", "Ba", "O", "O", "O", "O", "O", "O", "O", "Sn", "Sn", "Sn", "Sn", "Sn", "Sn", "Sn", "O", "O", "O", "O", "O", "O", "O", "O", "O", "O", "O", "O", "O", "O", "Cd", "Cd", "Cd", "Cd", "Cd", "Cd", "Cd", "Cd", "Cd", "Cd", "Cd", "Cd", "Cd", "Cd", "Cd", "Cd", "Cd", "Cd", "Cd", "Cd", "Cd", "Cd", "Cd", "Cd", "Cd", "Cd", "Cd", "Cd", "Cd", "Cd", "Cd", "Cd", "Cd", "Cd", "Cd", "Cd", "Cd", "Cd", "Cd", "Cd", "Cd", "Cd", "Cd", "Cd", "Cd", "Cd", "Cd", "Cd", "Cd", "Cd", "Cd", "Cd", "Cd", "Cd", "Cd", "Cd", "Cd", "Cd", "Cd", "Cd", "Cd", "Cd", "Cd", "Cd"], "positions_angstrom": [[-8.236, 12.355, 5.596], [-8.236, 16.473, 5.596], [-4.118, 8.236, 5.596], [-4.118, 12.355, 5.596], [-8.236, 20.591, 5.596], [0.0, 4.118, 5.596], [0.0, 8.236, 5.596], [-6.177, 14.414, 5.5], [-10.296, 14.414, 5.5], [-2.059, 10.296, 5.5], [-6.177, 10.296, 5.5], [2.059, 2.06, 5.5], [2.059, 6.178, 5.5], [-2.059, 6.178, 5.5], [-6.178, 14.414, 7.538], [-10.296, 14.414, 7.538], [-2.059, 10.296, 7.538], [-6.178, 10.296, 7.538], [2.059, 2.059, 7.538], [2.059, 6.177, 7.538], [-2.059, 6.177, 7.538], [-8.237, 14.414, 7.538], [-8.237, 18.532, 7.538], [-4.118, 10.296, 7.538], [-4.118, 14.414, 7.538], [-0.0, 2.059, 7.538], [0.0, 6.177, 7.538], [-4.118, 6.177, 7.538], [-6.178, 12.355, 7.538], [-6.178, 16.473, 7.538], [-2.059, 8.237, 7.538], [-6.178, 8.237, 7.538], [-10.296, 16.473, 7.538], [2.059, 4.118, 7.538], [-2.059, 4.118, 7.538], [-8.221, 12.34, 9.629], [-8.216, 16.447, 9.61], [-4.146, 8.256, 9.606], [-4.137, 12.372, 9.628], [0.001, -0.015, 9.567], [-0.004, 4.119, 9.636], [-0.017, 8.245, 9.572], [-6.125, 14.362, 9.631], [-10.336, 14.517, 9.638], [-1.962, 10.228, 9.64], [-6.235, 10.36, 9.623], [2.027, 1.984, 9.668], [2.102, 6.214, 9.662], [-2.119, 6.178, 9.659], [-6.188, 14.434, 11.677], [-10.245, 14.345, 11.676], [-2.127, 10.347, 11.683], [-6.154, 10.281, 11.662], [2.093, 2.052, 11.709], [2.047, 6.16, 11.722], [-2.079, 6.209, 11.696], [-8.227, 14.375, 11.564], [-8.194, 18.705, 11.755], [-4.129, 10.243, 11.523], [-4.104, 14.488, 11.837], [0.027, 1.893, 11.888], [-0.027, 6.25, 11.687], [-4.138, 6.185, 11.998], [-6.097, 12.362, 11.848], [-6.24, 16.464, 11.541], [-1.91, 8.267, 11.841], [-6.206, 8.248, 11.534], [-10.246, 16.454, 12.06], [2.101, 4.098, 11.66], [-2.185, 4.145, 11.813], [-1.138, 13.766, 14.885], [-3.174, 11.701, 14.683], [-5.994, 12.438, 14.238], [-3.988, 14.549, 14.228], [-6.735, 15.359, 14.866], [-9.47, 16.276, 14.336], [-4.661, 17.42, 14.742], [-7.426, 18.334, 15.014], [-10.252, 19.16, 14.973], [-8.293, 20.587, 13.227], [-11.203, 21.959, 14.685], [-14.066, 22.442, 15.019], [-9.001, 23.787, 14.54], [-12.302, 24.612, 13.223], [-14.754, 25.309, 14.778], [-12.669, 27.412, 14.377], [-3.464, 9.987, 17.653], [-1.415, 12.026, 17.612], [-4.26, 12.827, 17.585], [-2.205, 14.888, 17.683], [-5.027, 15.648, 17.597], [-7.889, 16.425, 17.73], [-7.084, 13.585, 17.518], [-5.801, 18.487, 17.758], [-8.658, 19.249, 17.828], [-6.604, 21.228, 17.131], [-9.42, 22.013, 17.212], [-12.225, 22.827, 17.666], [-11.488, 19.939, 17.799], [-10.173, 24.859, 17.672], [-12.929, 25.659, 17.175], [-15.058, 23.633, 17.783], [-0.991, 13.658, 20.537], [-3.05, 11.599, 20.537], [-5.882, 12.372, 20.537], [-3.822, 14.431, 20.537], [-6.654, 15.203, 20.537], [-9.485, 15.975, 20.537], [-4.594, 17.262, 20.537], [-7.426, 18.034, 20.537], [-10.257, 18.806, 20.537], [-8.198, 20.866, 20.537], [-11.029, 21.638, 20.537], [-13.861, 22.41, 20.537], [-8.97, 23.697, 20.537], [-11.802, 24.469, 20.537], [-14.633, 25.241, 20.537], [-12.574, 27.3, 20.537], [-3.479, 9.969, 23.322], [-1.42, 12.028, 23.322], [-4.251, 12.8, 23.322], [-2.192, 14.86, 23.322], [-5.024, 15.632, 23.322], [-7.855, 16.404, 23.322], [-7.083, 13.573, 23.322], [-5.796, 18.463, 23.322], [-8.627, 19.235, 23.322], [-6.568, 21.294, 23.322], [-9.399, 22.067, 23.322], [-12.231, 22.839, 23.322], [-11.458, 20.008, 23.322], [-10.171, 24.898, 23.322], [-13.003, 25.67, 23.322], [-15.062, 23.611, 23.322]]}, "structure_relaxed_by_DFT": {"cell_angstrom": [[4.118, 4.118, 0.0], [-12.355, 16.473, 0.0], [0.0, 0.0, 28.822]], "elements": ["Ba", "Ba", "Ba", "Ba", "Ba", "Ba", "Ba", "O", "O", "O", "O", "O", "O", "O", "Sn", "Sn", "Sn", "Sn", "Sn", "Sn", "Sn", "O", "O", "O", "O", "O", "O", "O", "O", "O", "O", "O", "O", "O", "O", "Ba", "Ba", "Ba", "Ba", "Ba", "Ba", "Ba", "O", "O", "O", "O", "O", "O", "O", "Sn", "Sn", "Sn", "Sn", "Sn", "Sn", "Sn", "O", "O", "O", "O", "O", "O", "O", "O", "O", "O", "O", "O", "O", "O", "Cd", "Cd", "Cd", "Cd", "Cd", "Cd", "Cd", "Cd", "Cd", "Cd", "Cd", "Cd", "Cd", "Cd", "Cd", "Cd", "Cd", "Cd", "Cd", "Cd", "Cd", "Cd", "Cd", "Cd", "Cd", "Cd", "Cd", "Cd", "Cd", "Cd", "Cd", "Cd", "Cd", "Cd", "Cd", "Cd", "Cd", "Cd", "Cd", "Cd", "Cd", "Cd", "Cd", "Cd", "Cd", "Cd", "Cd", "Cd", "Cd", "Cd", "Cd", "Cd", "Cd", "Cd", "Cd", "Cd", "Cd", "Cd", "Cd", "Cd", "Cd", "Cd", "Cd", "Cd"], "positions_angstrom": [[-8.236, 12.355, 5.596], [-8.236, 16.473, 5.596], [-4.118, 8.236, 5.596], [-4.118, 12.355, 5.596], [-8.236, 20.591, 5.596], [0.0, 4.118, 5.596], [0.0, 8.236, 5.596], [-6.177, 14.414, 5.5], [-10.296, 14.414, 5.5], [-2.059, 10.296, 5.5], [-6.177, 10.296, 5.5], [2.059, 2.06, 5.5], [2.059, 6.178, 5.5], [-2.059, 6.178, 5.5], [-6.178, 14.414, 7.538], [-10.296, 14.414, 7.538], [-2.059, 10.296, 7.538], [-6.178, 10.296, 7.538], [2.059, 2.059, 7.538], [2.059, 6.177, 7.538], [-2.059, 6.177, 7.538], [-8.237, 14.414, 7.538], [-8.237, 18.532, 7.538], [-4.118, 10.296, 7.538], [-4.118, 14.414, 7.538], [0.0, 2.059, 7.538], [0.0, 6.177, 7.538], [-4.118, 6.177, 7.538], [-6.178, 12.355, 7.538], [-6.178, 16.473, 7.538], [-2.059, 8.237, 7.538], [-6.178, 8.237, 7.538], [-10.296, 16.473, 7.538], [2.059, 4.118, 7.538], [-2.059, 4.118, 7.538], [-8.224, 12.335, 9.648], [-8.237, 16.449, 9.644], [-4.134, 8.23, 9.643], [-4.131, 12.361, 9.648], [0.012, -0.019, 9.597], [-0.004, 4.116, 9.653], [-0.013, 8.25, 9.608], [-6.145, 14.367, 9.607], [-10.323, 14.482, 9.606], [-1.992, 10.253, 9.607], [-6.221, 10.328, 9.602], [2.037, 1.998, 9.641], [2.104, 6.212, 9.61], [-2.101, 6.165, 9.639], [-6.188, 14.421, 11.655], [-10.269, 14.349, 11.651], [-2.107, 10.314, 11.652], [-6.157, 10.274, 11.645], [2.086, 2.052, 11.704], [2.044, 6.147, 11.647], [-2.061, 6.198, 11.702], [-8.235, 14.324, 11.608], [-8.204, 18.697, 11.732], [-4.124, 10.209, 11.543], [-4.109, 14.492, 11.774], [-0.004, 1.902, 11.819], [-0.002, 6.219, 11.632], [-4.134, 6.217, 11.87], [-6.08, 12.349, 11.777], [-6.261, 16.457, 11.547], [-1.894, 8.261, 11.779], [-6.249, 8.232, 11.591], [-10.242, 16.443, 11.908], [2.08, 4.104, 11.617], [-2.176, 4.107, 11.789], [-1.034, 13.754, 14.66], [-3.089, 11.721, 14.399], [-5.913, 12.449, 14.2], [-3.91, 14.563, 14.211], [-6.697, 15.356, 14.643], [-9.471, 16.205, 14.255], [-4.618, 17.411, 14.391], [-7.43, 18.243, 14.755], [-10.296, 18.966, 14.797], [-8.287, 20.648, 13.329], [-11.076, 21.807, 14.626], [-13.922, 22.493, 14.811], [-8.994, 23.813, 14.385], [-12.208, 24.567, 13.358], [-14.671, 25.357, 14.663], [-12.562, 27.419, 14.286], [-3.522, 10.04, 17.44], [-1.471, 12.085, 17.385], [-4.287, 12.868, 17.248], [-2.228, 14.923, 17.452], [-5.032, 15.682, 17.376], [-7.866, 16.447, 17.45], [-7.101, 13.608, 17.309], [-5.791, 18.512, 17.451], [-8.632, 19.292, 17.494], [-6.596, 21.309, 17.239], [-9.404, 22.112, 17.248], [-12.251, 22.898, 17.432], [-11.474, 20.045, 17.452], [-10.211, 24.933, 17.375], [-13.022, 25.728, 17.275], [-15.107, 23.67, 17.44], [-1.002, 13.69, 20.166], [-3.061, 11.631, 20.166], [-5.893, 12.404, 20.166], [-3.833, 14.463, 20.166], [-6.665, 15.235, 20.166], [-9.496, 16.007, 20.166], [-4.606, 17.294, 20.166], [-7.437, 18.066, 20.166], [-10.268, 18.838, 20.166], [-8.209, 20.898, 20.166], [-11.04, 21.67, 20.166], [-13.872, 22.442, 20.166], [-8.981, 23.729, 20.166], [-11.813, 24.501, 20.166], [-14.644, 25.273, 20.166], [-12.585, 27.332, 20.166], [-3.49, 10.001, 22.952], [-1.431, 12.06, 22.952], [-4.262, 12.832, 22.952], [-2.203, 14.892, 22.952], [-5.035, 15.664, 22.952], [-7.866, 16.436, 22.952], [-7.094, 13.605, 22.952], [-5.807, 18.495, 22.952], [-8.638, 19.267, 22.952], [-6.579, 21.326, 22.952], [-9.41, 22.099, 22.952], [-12.242, 22.871, 22.952], [-11.47, 20.04, 22.952], [-10.182, 24.93, 22.952], [-13.014, 25.702, 22.952], [-15.073, 23.643, 22.952]]}, "work_of_adhesion_is_capped": "The calculated work to part is larger than the metal's own work of cohesion, so the work of adhesion is the latter. The work to part is the interface's, and a margin of under about 0.1 J/m² doesn't settle which would break first.", "notes_on_the_results": {"known_limit": "The size of a negative barrier is unsure. Such a value says only that this method finds no barrier, with r²SCAN+rVV10's Fermi level above even HSE06's bulk conduction edge. Electrons can then enter the ceramic and bend its bands over 1 to 3 nm, so the value depends on the depth at which it's read, which here is the middle of a thin slab. On TiO₂ and titanates, and less so on NaTaO₃ and WO₃, a negative value may come more from the line-up than from bending, as it depends on which atoms place the edge. Which atoms place the edge correctly wasn't established.", "warnings": ["The first layer has been pulled out of shape. For 1 of its 16 Cd, the nearest atom of the film's other layers is 4.31 Å away, against 3.26 Å as it was laid. Parting the film just behind that layer wasn't calculated.", "The ceramic's top, from which the height is taken, is at its highest O, and 0.26 Å above the bare face's. Of the atoms in its outer 1 Å, 7 of 14 O have risen by 0.12 to 0.26 Å and 2 of 14 O have sunk by 0.11 Å. The rest have kept their heights within 0.1 Å.", "In every placing that PET-MAD tried, some atom left its layer, so this interface is not abrupt."]}, "run_times": ["search of a film's placings with PET-MAD (134 atoms): 179 s on 16 vCPUs (AMD EPYC).", "r²SCAN+rVV10 relaxation of a slab, 5 runs (64 to 134 atoms): 72 to 1,658 s each on 16 vCPUs (AMD EPYC, Intel Xeon).", "r²SCAN+rVV10 levels of a slab (134 atoms): 206 s on 16 vCPUs (AMD EPYC)."]}